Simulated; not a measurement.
{"formula": "KLaMnTe3", "space_group": "Cmcm", "property": "refractive index and optical absorption", "method": {"name": "r²SCAN+rVV10 by independent particles, moved to HSE06's gap, without excitons, local fields, phonons or spin–orbit coupling", "program": "dft", "known_error": "We have no test on magnets, and in our tests on 54 other crystals with direct gaps over 1.2 eV, it missed the refractive index measured below the gap by 3% on average."}, "notes": ["In a magnet one shift for all transitions is crude, and those within an ion's own shell, which colour many such crystals, are missing. If p, d or f levels of Te form a band edge, spin–orbit coupling mixes them, which can brighten a weak or forbidden transition, though not one that parity forbids, and can shrink the spread between polarisations. r²SCAN+rVV10 misplaces the f levels of La, so the transitions from or to them are unreliable.", "Spin–orbit coupling, which is left out, narrows the band gap by an estimated 0.11 eV, and may move the onsets by as much.", "The onsets share the error of HSE06's gap. In our tests on eight chalcogenides of divalent manganese, HSE06 missed the measured gap by 0.3 eV on average, and was about 1 eV too narrow in the one oxide.", "The remaining notes are on the crystal's structure and ground state.", "Without a U, the gap in r²SCAN+rVV10 of a compound with moments on an open d shell can be several times too narrow.", "With spin–orbit coupling a gap in r²SCAN+rVV10 is usually too narrow, so it needn't be nearer the real one than the gap without.", "r²SCAN+rVV10 can choose the wrong magnetic order, or give one to a crystal that really has none."], "caution": "The crystal's structure or ground state is in some doubt; see the notes after the results.", "values": {"refractive_index_at_long_wavelengths": 2.49, "electronic_permittivity": 6.21, "refractive_index_at_589_nm": 2.79, "refractive_index_at_589_nm_by_polarisation": {"along a": 2.86, "along b": 2.6, "along c": 2.9}, "birefringence_at_long_wavelengths": 0.172, "birefringence_at_589_nm": 0.306, "abbe_number": null, "onset_of_direct_absorption_at_1_per_μm_eV": 2.56, "onset_above_band_gap_eV": 0.31, "onset_of_direct_absorption_at_10_per_μm_eV": 2.76, "direct_absorption_at_589_nm_per_μm": 0, "efficiency_of_an_ideal_solar_cell_0.5_μm_thick_by_direct_absorption_percent": 10.0}, "structure": {"cell": {"a": 4.569, "b": 15.204, "c": 12.228}, "sites": [["K", "4c", 0, 0.2506, 0.25], ["La", "4a", 0, 0, 0], ["Mn", "4c", 0, 0.5353, 0.25], ["Te", "4c", 0, 0.9296, 0.25], ["Te", "8f", 0, 0.3623, 0.5697]], "relaxed_in": "r²SCAN+rVV10", "starting_structure": "a calculated one from the Open Quantum Materials Database"}, "ground_state": {"method": "r²SCAN+rVV10", "program": "dft", "energy_above_hull_meV_per_atom": 19, "magnetic_order": "antiferromagnetic"}, "notes_on_the_results": {"notes": ["Every transition is moved up by 0.60 eV, which makes the least direct gap 2.42 eV, as in HSE06. The band gap in HSE06 is 2.25 eV, and without phonons nothing is absorbed between the two.", "The transition across r²SCAN+rVV10's least direct gap is forbidden or nearly so: its Kane energy 2|p|²/m is under 0.01 eV. The first transition at that point whose mean Kane energy is 1 eV or more lies 1.57 eV higher.", "Some polarisation reaches 1 per μm at 2.54 eV, and at 2.67 eV all of them do, a spread of 0.13 eV. By axis, it is first reached at 2.60 eV along a, 2.66 eV along b and 2.54 eV along c.", "Up to 9 eV, the mean ε₂, smoothed by 0.1 eV, has peaks of 5.5 at 3.0 eV, 7.3 at 4.0 eV, 8.0 at 5.8 eV and 7.3 at 7.3 eV.", "The mean index rises by 0.4954 from 656 to 486 nm, for an Abbe number of 3.6, which doesn't count, since the crystal absorbs at or near those wavelengths.", "Sunlight (AM1.5G) offers 9.8 mA/cm² above the band gap of 2.25 eV, of which a film 500 nm thick on a mirror, with no reflection at its front, absorbs 5.6 by direct transitions. With only the radiative loss of a perfect absorber with that gap, a film's efficiency would be 10.0%.", "The remaining notes are on the crystal's structure and ground state.", "The ground state's band edges weren't searched for again with spin–orbit coupling, so its gap with that may be too wide."]}, "run_times": {"this_property": ["HSE06 single point with band energies (24 atoms, 8 k-points, bands at 6 k-points, spin-polarised): 2.5 min on 32 vCPUs (Intel Xeon).", "PBEsol+U single point (24 atoms, 4 k-points, spin-polarised): 22 s on 4 vCPUs (Intel Xeon).", "HSE06 single point (24 atoms, 8 k-points, spin-polarised): 65 s on 32 vCPUs (Intel Xeon).", "r²SCAN+rVV10 single point with independent-particle optics (24 atoms, 48 k-points, 24-point k-mesh for the optics, 378 bands, k·p interpolation between the k-points, spin-polarised): 6.2 min on 16 vCPUs (Intel Xeon).", "r²SCAN+rVV10 single point with independent-particle optics (24 atoms, 48 k-points, 1 k-point for the optics, 117 empty bands, spin-polarised): 3.8 min on 16 vCPUs (Intel Xeon).", "Together these used 4.6 vCPU-hours."]}}